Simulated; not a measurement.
{"formula": "AgNO3", "space_group": "R3c", "property": "point defect", "of": {"defect": "F on O's site"}, "method": {"name": "HSE06 supercell at one k-point, with the atoms held where r²SCAN left them after a search in PBEsol, and corrected for its size", "program": "VASP 6.6.1, with our DFT code for the band gap and the permittivities, and pydefect 0.10.1 for the correction"}, "notes": ["Charges from +1 to −1 were calculated, in a supercell of 60 atoms whose images lie 9.6 Å apart. There, at one mean-value k-point, away from Γ, VASP relaxed eleven defect structures with PBEsol, and then, with r²SCAN, the best at each charge that the defect held. A relaxation stops, often at its first step in the second functional, once it is predicted to gain under 4 meV more in the first or 8 meV in the second, and that gain is counted. One that runs out of steps may have up to 50 meV left. The size correction (after Kumagai and Oba) uses a static permittivity of 7.4 to 7.5 by axis.", "Only the nearest neighbours are listed, so longer bonds may be left out.", "The remaining notes are on the crystal's structure and ground state.", "r²SCAN puts Cu's and Ag's filled d levels too high, so such a compound's gap is typically 0.8 to 1.5 eV too narrow, and can close."], "caution": "Some of these results are doubtful; see the notes after them.", "structure": {"cell": {"a": 5.155, "c": 16.388}, "sites": [["Ag", "6a", 0, 0, 0], ["N", "6a", 0, 0, 0.2246], ["O", "18b", 0.1263, 0.3981, 0.3907]], "relaxed_in": "r²SCAN", "starting_structure": "a calculated one from the Materials Project"}, "values": {"host_band_gap_eV": 3.58, "stable_charges": [1, -1], "further_charges_may_be_stable": true, "transition_levels": [{"charges": "+1/-1", "above_valence_band_eV": 1.29, "below_conduction_band_eV": 2.29}]}, "ground_state": {"method": "r²SCAN", "program": "our DFT code", "energy_above_hull_meV_per_atom": 0, "magnetic_order": "none"}, "notes_on_the_results": {"notes": ["VASP then ran HSE06 on four of the defect's structures and on the perfect cell, with the atoms held. Those are the states that were stable in r²SCAN or might become so, and the hybrid hasn't tested any other charge. The valence-band top is the perfect cell's highest level, moved by r²SCAN's step from its k-point to the true top, and the gap of 3.6 eV is HSE06's by our DFT code.", "As the Fermi level rises through the gap, the defect's charge goes from +1 to −1. (+1/−1) lies 1.29 eV above the valence-band top and 2.29 eV below the conduction-band bottom. It takes more than one electron at once, but there the charge 0 lies 0.02 eV higher, so near that a negative U isn't shown.", "Counting from the valence-band top, the study from r²SCAN's energies, in the same gap, has (+1/0) at 0.95 eV; (0/−1) at 1.54 eV.", "At a charge of +1, it has 1 N at 1.59 Å, where O had 1 N at 1.26 Å. At a charge of −1, it has 3 Ag at 2.24 to 2.51 Å, 2 N at 2.58 Å and 2 O at 2.70 Å, where O had 1 N at 1.26 Å and 1 Ag at 2.41 Å, and lies 1.2 Å off the site, and one N atom has moved 0.8 Å away from the defect's site.", "At a charge of 0, HSE06 leaves a force of 1.9 eV/Å, net of any in the perfect cell, on an atom of a localised state that misses being stable by 0.02 eV, so that state might gain up to some tenths of an eV by relaxing.", "HSE06 often makes so wide a gap too narrow, by a few tenths of an eV or, in the widest, by over 2 eV, so levels may lie further from one edge or both than is given, and one just inside the true gap may be missed.", "Another form of this crystal is 4 meV per atom lower, so this one may be unstable to a distortion that this supercell can't hold."], "on_the_method": {"known_error": "Twenty donors' levels were 0.13 eV from measured ones on average, but the eight deeper than 0.1 eV were 0.3 off and the worst 1.2."}}, "run_times": {"this_property": ["Our DFT code, r²SCAN single point (10 atoms, 108 k-points): 4 s on 4 vCPUs (AMD EPYC).", "Our DFT code, HSE06 single point with band energies (10 atoms, 108 k-points, bands at 1 k-point): 16 s on 16 vCPUs (AMD EPYC).", "Our DFT code, r²SCAN single point with band energies (10 atoms, 196 k-points, bands at 4 k-points): 11 s on 4 vCPUs (Intel Xeon).", "Our DFT code, r²SCAN DFPT Γ-point phonons, permittivity and Born charges with their ground state (10 atoms, 128 k-points, further k-points of its own for the field's response): 27 s on 4 vCPUs (AMD EPYC 9R45).", "pydefect, finite-size charge corrections, 15 runs: 2 to 4 s each on 4 vCPUs, summing to 35 s.", "Its runs, timed or not, include those on the perfect crystal, and the semilocal search for the defect's structures."]}}